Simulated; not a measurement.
{"formula": "MnFe2AuN", "space_group": "P4/mmm", "property": "magnetic ground state among collinear orders", "method": {"name": "r²SCAN", "program": "dft", "known_error": "On metals of V to Ni other than oxides and halides in our tests, it told rightly whether a magnet has a net moment or is an antiferromagnet in 82 of 96, made strong magnets' net moments 14% too large on average, and gave moments to 13 of 22 that have no magnetic order. Its competing phases and elements may have used any of our builds. Put on one zero, their energies agreed within 0.13 meV per atom in nine of ten, but about one magnetic run in fifty ended in another state."}, "notes": ["The moments are spins alone, and a site's is that within a sphere whose radius is about 0.4 of its atom's shortest bond.", "The values with spin–orbit coupling rest on a further run, with no atom moved and the spins started along c. All the others leave it out.", "Moments that are too large can reverse the polarisation's sign, as they do in iron.", "In our tests r²SCAN made most magnetic metals' net moments too large, a few by over half. A weak moment can be several times too large, and even a large one may not be real."], "caution": "Some of these results are doubtful; see the notes after them.", "structure": {"cell": {"a": 3.85, "c": 4.076}, "sites": [["Mn", "1a", 0, 0, 0], ["Fe", "2e", 0, 0.5, 0.5], ["Au", "1c", 0.5, 0.5, 0], ["N", "1b", 0, 0, 0.5]], "relaxed_in": "r²SCAN", "starting_structure": "a calculated one from the Open Quantum Materials Database"}, "values": {"magnetic_order": "ferromagnetic", "kind_of_order_is_decided_in_this_method": true, "net_moment_μB_per_formula_unit": 9.03, "magnetisation_T": 1.74, "site_moments_μB": {"Mn": 3.26, "Fe": 2.57, "Au": 0.1}, "spin_polarisation_at_fermi_level_percent": -51, "with_spin_orbit": {"sizes_of_spin_moments_μB": {"Mn": 3.26, "Fe": 2.58}, "net_spin_moment_μB_per_formula_unit": 9.06}, "without_it_on_the_same_k_points": {"sizes_of_spin_moments_μB": {"Mn": 3.26, "Fe": 2.58}, "net_spin_moment_μB_per_formula_unit": 9.06}, "list_of_orders": [{"order": "parallel spins", "energy_meV_per_magnetic_atom": 0}, {"order": "spins opposed in half of the Fe–Fe pairs at 2.72 Å, half of the Fe–Mn pairs at 2.80 Å, all of the bridged Fe–Fe pairs at 3.85 Å and all of the Mn–Mn pairs at 4.08 Å", "energy_meV_per_magnetic_atom": 60}, {"order": "Fe opposed to Mn (spins opposed in none of the Fe–Fe pairs at 2.72 Å, all of the Fe–Mn pairs at 2.80 Å, none of the bridged Fe–Fe pairs at 3.85 Å and none of the Mn–Mn pairs at 4.08 Å)", "energy_meV_per_magnetic_atom": 77}]}, "ground_state": {"method": "r²SCAN", "program": "dft", "energy_above_hull_meV_per_atom": 34}, "notes_on_the_results": {"notes": ["By their coarse meshes of k-points, the list's energies can be several meV off.", "The polarisation is averaged over about 0.1 eV, and is negative since it favours the minority spin.", "The pairs that N bridges at over 140° are Fe–N–Fe at 3.85 Å (180°); and Mn–N–Mn at 4.08 Å (180°).", "This is the lowest state found from ten collinear starts. The list's distances and energies, per Mn or Fe atom, are from rougher runs with fewer k-points, on the structure relaxed from parallel spins. With the two compared states relaxed and with the full k-points, the best other state lies 34 meV per Mn or Fe atom higher. The list leaves out further states, from +84 up.", "The best other state, which lay at +60 meV per Mn or Fe atom in the rougher runs, has relaxed into a structure that differs from the ground state's by a strain of up to 4.2%. A start with parallel spins that is relaxed from there reaches no clearly lower form."]}}